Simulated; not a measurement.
{"formula": "Zr5Co4Zn", "space_group": "P4/mmm", "property": "magnetocrystalline anisotropy and orbital moments", "method": {"name": "r²SCAN with spin–orbit coupling, in the projected form, by second variation, summed by tetrahedra", "program": "dft", "known_error": "On 20 ferromagnetic metals in our tests, given their measured structures and orders, it had the measured easy direction for 16 and the anisotropy constant within a factor of two for 10, but another order can reverse its sign. r²SCAN has no unique form for spins that can tilt. On 60 random magnets with small cells, in the DFT code but with smearing, older PAW data and coarser k-meshes, the spin–orbit part in its multicollinear form, which we trust less, differed from the projected form's by a median of 21%, and had the other sign for 6. In the projected form, second variation came within 10% of self-consistent runs for 56 of the 58 of those that had both."}, "notes": ["The anisotropy is for 0 K, and includes the dipolar energy. We haven't tested the orbital moments against measurements.", "The remaining notes are on the crystal's structure and ground state.", "r²SCAN puts the magnetic metals Cr, Fe and Co too low in energy beside many of their compounds, so one that has been made can seem unstable, most of all where that element is among its competing phases.", "r²SCAN can give a metal moments that are too large, or that the real one lacks, and can choose the wrong order."], "structure": {"cell": {"a": 3.22, "c": 16.311}, "sites": [["Zr", "1a", 0, 0, 0], ["Zr", "2g", 0, 0, 0.1964], ["Zr", "2g", 0, 0, 0.3929], ["Co", "2h", 0.5, 0.5, 0.0978], ["Co", "2h", 0.5, 0.5, 0.2954], ["Zn", "1d", 0.5, 0.5, 0.5]], "relaxed_in": "r²SCAN", "starting_structure": "a calculated one from the Alexandria database"}, "values": {"anisotropy_constant_MJ_per_m3": 0.019, "anisotropy_energy_meV_per_magnetic_atom": 0.005, "easy_axis": "c", "direction_is_clear_of_the_k_point_error": false, "orbital_moments_μB": {"spins along c": {"Zr1": -0.012, "Zr2": -0.012, "Zr3": -0.002, "Co1": 0.054, "Co2": 0.055}, "spins along a": {"Zr1": -0.013, "Zr2": -0.012, "Zr3": 0.002, "Co1": 0.054, "Co2": 0.056}}}, "ground_state": {"method": "r²SCAN", "program": "dft", "energy_above_hull_meV_per_atom": 7, "magnetic_order": "antiferromagnetic"}, "notes_on_the_results": {"notes": ["In the calculated order, spins are parallel out to 6.44 Å, and opposed in all of the Co2–Co2 pairs at 6.68 Å and in none of the Co1–Co2 pairs at 7.18 Å. An element's sites are numbered as they come in the structure. The real crystal's pattern can be another.", "Spin–orbit coupling is added to the collinear state by second variation. In r²SCAN the spin moments within atomic spheres are Zr1 ±0.25, Zr2 ±0.23, Zr3 ±0.07, Co1 ±1.51, Co2 ±1.57 μB.", "The easy axis comes out as c. Spins at right angles to it, along a, cost 0.0050 meV per magnetic atom more, so K = 0.019 MJ/m³, to within about 0.043 from the k-points and how they are summed. K is too near its error, so which direction is easier isn't settled.", "In meV per magnetic atom, the energy along a less that along c is made of +0.0182 from spin–orbit coupling in second variation with smearing, −0.0004 from removing the smearing and −0.0128 from the dipolar fields between the atoms (without a sample's shape). Half the change in each element's spin–orbit energy is Zr +0.0210, Co +0.0028, Zn −0.0062. That splits what two elements cause together equally between them, and would add up to the first part if second order were exact.", "Orbital moments are means over a site's atoms, projected on orthogonalised (Löwdin) atomic orbitals, in second variation, and positive where parallel to the atom's spin.", "The dipolar part is summed over the spin density of the run without spin–orbit coupling. It leaves out each atom's field on itself, taking an atom to be all the points that lie nearest to it. With touching spheres as the atoms, it would be −0.0127 meV per magnetic atom, in place of −0.0128.", "In its projected form, r²SCAN sees the spin density only along the direction that is being tested, so a tilt of the spins away from that direction has no exchange field.", "The finest k-mesh has 1,296 points. The directions' energies are summed on it by tetrahedra, which have no smearing but converge more slowly with the k-mesh. The density, the spin and orbital moments and the elements' shares have a Gaussian smearing of 0.1 eV. The PAW data and the cutoff, of 561 eV, are the defaults of the DFT code."]}, "run_times": {"this_property": ["r²SCAN single point (20 atoms, 162 k-points, spin-polarised): 40 s on 8 vCPUs (Intel Xeon).", "NumPy and SciPy, dipolar sum over the spin density: 7 s on 8 vCPUs (Intel Xeon).", "r²SCAN single point with force-theorem magnetic anisotropy, continued from the converged state, 2 runs (20 atoms, 162 k-points, spin-polarised): 2.0 min and 5.7 min (1,296-point k-mesh for the non-self-consistent bands) on 8 vCPUs (Intel Xeon).", "Together these used 68 vCPU-minutes."]}}